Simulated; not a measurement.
{"formula": "LiScCr2O8", "space_group": "I-4m2", "property": "refractive index and optical absorption", "method": {"name": "r²SCAN by independent particles, moved to HSE06's gap, without excitons, local fields, phonons or spin–orbit coupling", "program": "dft", "known_error": "In our tests on 54 crystals with direct gaps over 1.2 eV, it missed the refractive index measured below the gap by 3% on average, while Abbe numbers were about a quarter too high, and absorption near the edge was often only half the measured."}, "notes": ["The chromate ion also absorbs light below this gap, by an excitation within the ion, so the gap is no edge of absorption. The onsets and the Abbe number are then too high, and the index too low.", "The onsets share the error of HSE06's gap. We have no test on chromates, and in our tests on 35 oxides of other early transition metals with wide gaps, HSE06 lay 1.0 eV above the measured edge of absorption on average.", "The remaining notes are on the crystal's structure and ground state.", "The gap in r²SCAN is typically 20 to 30% too narrow, by our tests."], "structure": {"cell": {"a": 6.799, "c": 5.966}, "sites": [["Li", "2a", 0, 0, 0], ["Sc", "2c", 0, 0.5, 0.25], ["Cr", "2b", 0, 0, 0.5], ["Cr", "2d", 0, 0.5, 0.75], ["O", "8i", 0.1949, 0, 0.6605], ["O", "8i", 0.3129, 0, 0.0764]], "relaxed_in": "r²SCAN", "starting_structure": "a calculated one from the Alexandria database"}, "values": {"refractive_index_at_long_wavelengths": 2.25, "electronic_permittivity": 5.08, "refractive_index_at_589_nm": 2.37, "refractive_index_at_589_nm_by_polarisation": {"across c": 2.32, "along c": 2.46}, "birefringence_at_long_wavelengths": 0.134, "birefringence_at_589_nm": 0.14, "abbe_number": 14, "onset_of_direct_absorption_at_1_per_μm_eV": 3.36, "onset_above_band_gap_eV": 0.23, "onset_of_direct_absorption_at_10_per_μm_eV": 3.91, "direct_absorption_at_589_nm_per_μm": 0, "efficiency_of_an_ideal_solar_cell_0.5_μm_thick_by_direct_absorption_percent": 1.8}, "ground_state": {"method": "r²SCAN", "program": "dft", "energy_above_hull_meV_per_atom": 10, "magnetic_order": "none"}, "notes_on_the_results": {"notes": ["Every transition is moved up by 1.03 eV, which makes the least direct gap 3.13 eV, as in HSE06. That is also its band gap.", "The transition across r²SCAN's least direct gap, at Γ, is forbidden or nearly so: its Kane energy 2|p|²/m is under 0.01 eV. The first transition at that point whose mean Kane energy is 1 eV or more lies 0.62 eV higher.", "Some polarisation reaches 1 per μm at 3.33 eV, and at 3.69 eV all of them do, a spread of 0.36 eV. By axis, it is first reached at 3.33 eV across c and 3.69 eV along c.", "Up to 10 eV, the mean ε₂, smoothed by 0.1 eV, has peaks of 8.8 at 4.5 eV, 5.3 at 6.6 eV and 6.8 at 8.5 eV.", "Sunlight (AM1.5G) offers 1.2 mA/cm² above the band gap of 3.13 eV, of which a film 500 nm thick on a mirror, with no reflection at its front, absorbs 0.7. With only the radiative loss of a perfect absorber with that gap, a film's efficiency would be 1.8%."]}, "run_times": {"this_property": ["HSE06 single point (12 atoms, 4×4×4 k-mesh): 10 s on 16 vCPUs (Intel Xeon).", "r²SCAN single point with independent-particle optics (12 atoms, 5×5×5 k-mesh, 93 bands, k·p interpolation between the k-points): 28 s on 4 vCPUs (AMD EPYC).", "r²SCAN single point with independent-particle optics (12 atoms, 5×5×5 k-mesh, 1 k-point for the optics, 32 empty bands): 8 s on 4 vCPUs (AMD EPYC).", "Together these used 5.1 vCPU-minutes."]}}